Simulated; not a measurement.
{"formula": "La4MgFe", "space_group": "F-43m", "property": "Bader charges", "method": {"name": "r²SCAN, with Bader's analysis of the density", "program": "our DFT code", "known_error": "In our tests on over 100 crystals, our DFT code's and VASP's mean charges of an element differed by 0.01 e in the median, and by about 0.3 e at most, in perchlorates, where our DFT code's match a calculation with all the electrons."}, "notes": ["Sites are numbered by element in the order of the structure's list, and are given only where an element's atoms differ by 0.05 e or more.", "A Bader charge is not an oxidation state: in a salt it's usually smaller, and in an alloy it also counts how the atoms share the space.", "Our own script averages the atoms' charges, and gives any maximum of the density on a bond between two like atoms of a non-metal or metalloid to those atoms.", "Electrons between the atoms, as in an electride, count as an atom's unless the density has a maximum there.", "The remaining notes are on the crystal's structure and ground state.", "r²SCAN puts the magnetic metals Cr, Fe and Co too low in energy beside many of their compounds, so one that has been made can seem unstable, most of all where that element is among its competing phases.", "r²SCAN can give a metal moments that are too large, or that the real one lacks, and can choose the wrong order."], "caution": "The crystal's structure or ground state is in some doubt; see the notes after the results.", "values": {"mean_charges_e": {"La": 0.56, "Mg": -0.62, "Fe": -1.55}, "charges_of_unlike_sites_e": {"La1": 0.73, "La2": 0.43, "La3": 0.59}, "mean_basin_volumes_Å3": {"La": 31.8, "Mg": 30.0, "Fe": 27.2}, "electrons_outside_the_atoms_per_formula_unit": 0.08}, "structure": {"cell": {"a": 14.371}, "sites": [["La", "16e", 0.0956, 0.0956, 0.0956], ["La", "24f", 0.3087, 0, 0], ["La", "24g", 0.5614, 0.25, 0.25], ["Mg", "16e", 0.3272, 0.3272, 0.3272], ["Fe", "16e", 0.8858, 0.8858, 0.8858]], "relaxed_in": "r²SCAN", "starting_structure": "a guess, made by putting other elements into another crystal's structure, and relaxing or resizing it with learned potentials"}, "ground_state": {"method": "r²SCAN", "program": "our DFT code", "energy_above_hull_meV_per_atom": 101, "magnetic_order": "antiferromagnetic"}, "notes_on_the_results": {"notes": ["The density has maxima away from the nuclei, whose 0.08 electrons per formula unit belong to no atom.", "The remaining notes are on the crystal's structure and ground state.", "In its magnetic order, a distortion strains the crystal by up to 0.2% and shifts atoms by up to 0.04 Å, which is averaged out in the structure that is given."]}, "run_times": {"this_property": ["Our DFT code, r²SCAN single point with Bader charges (24 atoms, 5×5×5 k-mesh, spin-polarised): 4.9 min on 16 vCPUs (Intel Xeon)."]}}